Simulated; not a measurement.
{"material": "amorphous SiO₂/largely crystalline HfO₂ with an oxide layer of 75% Ba and 25% Cs", "family": "dipole layers between amorphous silica and largely crystalline hafnia", "design": {"dopant": "Ba", "codopant": "Cs", "share": 25}, "added_cations_1e14_per_cm2": {"Ba": 5.44, "Cs": 1.81}, "method": "Learned potentials made this structure. NEP89 quenched the two films, and PET-MAD relaxed them, and then, with every mass set to 25 u, melted the middle of the stack at 5000 K, held it at 3200 K for 4.5 ps, cooled it to 1400 K in 9 ps and then to 100 K, and relaxed it. r²SCAN at 500 eV (PAW, Γ point, dipole correction) then relaxed it for up to 12 steps, towards 0.12 eV/Å. Atoms tagged 0 stayed where the potentials put them, and those tagged 2 moved as one body. The undoped stacks' and crystalline oxides' values were calculated beforehand in the DFT code, with the same PAW files. A threshold shift is the vacuum step of a blank, which is the same stack with a layer of HfO₂, less this stack's.", "check_against_measurements": "This method missed its check: for six elements, differences between mean shifts were 0.32 V off, where 0.25 was allowed and predicting no change gives 0.44. That supports a large change's direction, and not its size. The other quantities are unchecked. No measured shift was compared for Ba. No measured shift was compared for Cs.", "limits": "There is no silicon channel, gate metal or fixed charge, and the layer was put at the interface by hand. The potentials have no explicit long-range electrostatics. PET-MAD's energies favour large dipoles more than r²SCAN's do, so it probably exaggerates differences between layers. The slab's free faces can set its gap. The melt's height is fixed by an assumed volume for each oxide, which the added thickness mostly repeats.", "note": "This is one small glass. Its step scatters from glass to glass by 0.6 to 1.2 V, depending on the layer, so only the mean of many is a prediction. A state's shares are as the DFT code divides it among the atoms, and another division would give other shares.", "zero_of_the_shifts": "The blank only adds HfO₂ to HfO₂, which should shift nothing, yet its vacuum step lies 0.26 ± 0.05 V from that of the stack with no layer, for an unknown cause. So the zero of these shifts is unsure by about that much, and those from the blank were mostly more negative than the measured ones.", "threshold_shift_of_all_cells_V": {"mean": -1.542, "standard_error": 0.089, "cells": 127, "mean_from_the_stack_with_no_layer": -1.273}, "r2SCAN": {"vacuum_step_hafnia_less_silica_eV": 0.796, "slab_gap_eV": 3.384, "highest_filled_state_shares": {"O": 0.96, "Si": 0.0, "Hf": 0.02, "Ba": 0.02, "Cs": 0.0}, "lowest_empty_state_shares": {"O": 0.64, "Si": 0.14, "Hf": 0.0, "Ba": 0.13, "Cs": 0.09}, "threshold_shift_V": -2.573, "largest_force_left_eV_per_angstrom": 0.119, "dopants": {"Ba": {"effective_coordination_number": 4.7, "oxygen_bond_angstrom": 2.633, "share_of_its_oxygens_on_Si": 0.52, "share_of_its_oxygens_on_Hf": 0.6}, "Cs": {"effective_coordination_number": 7.43, "oxygen_bond_angstrom": 3.282, "share_of_its_oxygens_on_Si": 0.94, "share_of_its_oxygens_on_Hf": 0.06}}, "Si_O_Si_bridges": 43, "oxygens_on_one_Si": 10, "O_O_bonds": 0}, "structure_from_the_learned_potentials": {"cell_angstrom": [10.5, 10.5, 30.0], "elements": "O O Si O Si Si Si O O O O Si O O O O O O O Si O Si O Si O Si Si O O Si O Si O O O O O Si O O Si O Si Si O O Si O O O O Si Si O O O Si O Si O O O O O O O O Si O Si Si O O O O O Hf O O Hf Hf Hf O O Hf O O O O O Hf O O Hf Hf Hf Hf O O O O O Hf O Hf O O O Hf O O O O O O O Hf Hf Hf Hf Hf O Hf Hf O O O O O O Hf O O Hf O O O Hf O O Hf O O O Ba Ba O O Ba Cs O Ba Ba O O Cs O O Ba", "tags": "101011100100100101101010100100100100001110111010000001001110011101100010112121111111211222211212121111211221211222221111112121111111211112211111111111111111111", "positions_angstrom": [[3.732, 1.518, 9.932], [4.858, 1.587, 7.477], [5.044, 6.913, 9.306], [4.294, 5.002, 6.556], [2.329, 8.073, 14.892], [4.188, 2.013, 11.567], [7.232, 7.737, 15.76], [9.667, 4.363, 5.96], [8.791, 8.791, 8.103], [4.653, 5.939, 12.952], [9.619, 6.216, 7.623], [8.195, 3.984, 6.581], [4.246, 6.154, 10.467], [8.882, 0.385, 5.009], [7.023, 5.058, 6.224], [10.437, 3.551, 9.832], [2.601, 3.229, 5.744], [3.043, 1.276, 12.414], [5.631, 1.833, 12.171], [2.325, 1.642, 5.845], [2.733, 7.724, 16.396], [7.65, 1.052, 5.854], [1.412, 6.796, 14.276], [9.894, 7.629, 8.36], [7.268, 10.187, 10.956], [5.708, 5.776, 6.812], [1.197, 8.036, 6.084], [0.532, 4.284, 13.659], [0.794, 8.129, 7.681], [0.125, 5.529, 6.529], [5.952, 8.155, 9.809], [8.999, 10.402, 8.109], [2.305, 1.253, 7.448], [8.748, 7.75, 15.241], [0.942, 1.291, 5.102], [7.701, 0.554, 7.406], [5.988, 5.991, 8.4], [3.509, 1.893, 8.355], [8.033, 2.479, 10.472], [8.0, 7.647, 11.476], [3.718, 5.29, 11.734], [0.524, 9.231, 5.231], [6.756, 8.67, 11.111], [5.042, 7.488, 13.409], [2.164, 5.674, 12.021], [8.339, 3.732, 8.177], [0.941, 5.725, 13.148], [3.242, 3.494, 8.364], [4.696, 9.592, 6.921], [5.389, 7.23, 6.151], [7.774, 2.646, 5.802], [4.857, 0.524, 6.219], [4.173, 8.086, 6.828], [8.474, 5.158, 10.534], [3.883, 7.493, 8.322], [3.593, 0.827, 5.236], [8.886, 3.709, 9.706], [6.2, 7.33, 14.483], [9.154, 6.538, 11.041], [1.544, 5.079, 7.189], [6.196, 0.616, 5.321], [1.384, 9.339, 14.694], [3.828, 3.705, 11.548], [10.065, 7.341, 9.941], [0.556, 6.672, 5.463], [9.324, 0.393, 9.604], [10.135, 6.431, 12.342], [10.387, 0.167, 5.589], [2.803, 8.039, 5.968], [2.924, 4.26, 6.959], [8.406, 0.917, 10.872], [10.269, 0.291, 7.199], [4.96, 2.739, 21.729], [8.447, 0.935, 22.173], [6.03, 4.48, 23.168], [7.51, 9.733, 20.472], [1.756, 6.227, 24.144], [4.964, 6.219, 21.712], [2.111, 2.687, 18.587], [1.36, 6.207, 20.541], [6.608, 6.401, 18.66], [3.556, 0.86, 18.315], [4.548, 9.651, 17.556], [8.407, 7.992, 22.2], [9.441, 0.978, 23.922], [7.554, 4.483, 18.544], [0.444, 0.962, 20.924], [6.029, 0.98, 23.175], [8.227, 2.728, 24.269], [3.085, 7.978, 24.106], [6.918, 6.233, 22.549], [5.538, 8.094, 19.212], [2.02, 6.34, 18.649], [1.756, 9.724, 24.148], [4.017, 7.989, 22.24], [6.919, 2.729, 22.55], [1.377, 2.696, 20.463], [8.225, 6.222, 24.265], [9.896, 2.728, 19.428], [9.87, 6.232, 19.511], [0.484, 7.979, 21.01], [3.029, 8.016, 20.371], [9.442, 4.478, 23.91], [2.208, 9.711, 18.556], [6.68, 2.572, 18.189], [3.081, 0.976, 24.096], [0.004, 2.72, 23.206], [6.543, 2.557, 16.227], [6.919, 9.73, 22.553], [8.421, 4.475, 22.16], [2.497, 6.256, 22.302], [8.224, 9.724, 24.275], [0.003, 6.226, 23.209], [0.003, 9.724, 23.218], [6.028, 7.98, 23.176], [0.716, 4.473, 24.982], [4.004, 4.474, 22.252], [4.005, 0.982, 22.235], [6.542, 9.714, 18.395], [8.914, 4.39, 20.155], [3.226, 4.539, 18.369], [4.622, 6.086, 18.08], [9.441, 7.978, 23.918], [8.999, 8.037, 20.246], [3.083, 4.48, 24.094], [7.472, 6.256, 20.544], [2.982, 0.966, 20.386], [2.489, 9.722, 22.29], [9.989, 9.669, 19.488], [5.509, 0.972, 18.892], [3.608, 7.983, 18.371], [4.971, 9.739, 21.734], [0.715, 0.978, 24.991], [8.961, 0.947, 20.118], [9.275, 0.907, 12.209], [3.266, 1.384, 16.428], [2.922, 4.514, 20.434], [1.754, 2.725, 24.142], [0.714, 7.973, 24.99], [7.992, 7.98, 18.451], [1.452, 9.729, 20.432], [4.847, 3.415, 18.24], [7.534, 2.666, 20.51], [2.477, 2.722, 22.283], [4.944, 0.475, 14.915], [5.11, 4.662, 15.724], [3.701, 8.216, 13.941], [5.629, 8.513, 12.282], [0.045, 7.336, 17.165], [7.75, 3.496, 13.364], [6.796, 9.196, 16.323], [9.747, 9.142, 13.518], [1.18, 2.637, 16.161], [7.961, 0.854, 18.314], [2.679, 4.477, 16.47], [2.446, 9.247, 10.487], [6.939, 6.411, 16.647], [0.41, 4.447, 20.952], [0.956, 2.542, 11.784]]}, "structure_after_r2SCAN": {"cell_angstrom": [10.5, 10.5, 30.0], "elements": "O O Si O Si Si Si O O O O Si O O O O O O O Si O Si O Si O Si Si O O Si O Si O O O O O Si O O Si O Si Si O O Si O O O O Si Si O O O Si O Si O O O O O O O O Si O Si Si O O O O O Hf O O Hf Hf Hf O O Hf O O O O O Hf O O Hf Hf Hf Hf O O O O O Hf O Hf O O O Hf O O O O O O O Hf Hf Hf Hf Hf O Hf Hf O O O O O O Hf O O Hf O O O Hf O O Hf O O O Ba Ba O O Ba Cs O Ba Ba O O Cs O O Ba", "tags": "101011100100100101101010100100100100001110111010000001001110011101100010112121111111211222211212121111211221211222221111112121111111211112211111111111111111111", "positions_angstrom": [[3.699, 1.506, 9.92], [4.858, 1.587, 7.477], [5.024, 6.896, 9.3], [4.294, 5.002, 6.556], [2.091, 8.096, 14.77], [4.146, 2.027, 11.542], [6.924, 7.822, 15.769], [9.667, 4.363, 5.96], [8.791, 8.791, 8.103], [4.519, 5.942, 12.923], [9.619, 6.216, 7.623], [8.195, 3.984, 6.581], [4.221, 6.105, 10.431], [8.882, 0.385, 5.009], [7.023, 5.058, 6.224], [10.356, 3.554, 9.925], [2.601, 3.229, 5.744], [3.041, 1.256, 12.413], [5.614, 1.882, 12.069], [2.325, 1.642, 5.845], [2.365, 7.812, 16.304], [7.65, 1.052, 5.854], [1.227, 6.819, 14.127], [9.894, 7.629, 8.36], [7.19, 10.162, 10.977], [5.708, 5.776, 6.812], [1.197, 8.036, 6.084], [0.474, 4.238, 13.565], [0.794, 8.129, 7.681], [0.125, 5.529, 6.529], [5.929, 8.161, 9.73], [8.999, 10.402, 8.109], [2.305, 1.253, 7.448], [8.48, 7.946, 15.375], [0.942, 1.291, 5.102], [7.701, 0.554, 7.406], [5.988, 5.991, 8.4], [3.509, 1.893, 8.355], [7.944, 2.45, 10.443], [7.862, 7.603, 11.455], [3.612, 5.283, 11.696], [0.524, 9.231, 5.231], [6.643, 8.655, 11.084], [4.887, 7.506, 13.351], [2.055, 5.697, 11.921], [8.339, 3.732, 8.177], [0.824, 5.691, 13.049], [3.242, 3.494, 8.364], [4.696, 9.592, 6.921], [5.389, 7.23, 6.151], [7.774, 2.646, 5.802], [4.857, 0.524, 6.219], [4.173, 8.086, 6.828], [8.332, 5.146, 10.471], [3.883, 7.493, 8.322], [3.593, 0.827, 5.236], [8.812, 3.691, 9.731], [6.12, 7.457, 14.332], [9.021, 6.506, 10.998], [1.544, 5.079, 7.189], [6.196, 0.616, 5.321], [1.227, 9.387, 14.392], [3.708, 3.695, 11.547], [9.975, 7.323, 9.941], [0.556, 6.672, 5.463], [9.262, 0.379, 9.62], [9.975, 6.351, 12.297], [10.387, 0.167, 5.589], [2.803, 8.039, 5.968], [2.924, 4.26, 6.959], [8.313, 0.903, 10.88], [10.269, 0.291, 7.199], [4.413, 2.747, 21.639], [7.88, 0.958, 22.092], [5.469, 4.489, 23.086], [6.99, 9.748, 20.401], [1.194, 6.235, 24.062], [4.42, 6.225, 21.619], [1.629, 2.717, 18.484], [0.849, 6.211, 20.434], [6.151, 6.414, 18.559], [3.032, 0.855, 18.242], [4.055, 9.666, 17.532], [7.839, 8.0, 22.123], [8.879, 0.986, 23.84], [7.084, 4.501, 18.442], [-0.082, 0.981, 20.861], [5.467, 0.988, 23.093], [7.665, 2.736, 24.187], [2.524, 7.987, 24.024], [6.357, 6.241, 22.467], [5.06, 8.083, 19.159], [1.552, 6.369, 18.539], [1.194, 9.732, 24.066], [3.472, 7.995, 22.176], [6.357, 2.737, 22.468], [0.862, 2.716, 20.365], [7.663, 6.23, 24.183], [9.393, 2.738, 19.353], [9.378, 6.258, 19.44], [-0.031, 7.992, 20.927], [2.515, 8.038, 20.29], [8.881, 4.487, 23.828], [1.65, 9.694, 18.448], [6.198, 2.586, 18.156], [2.52, 0.984, 24.014], [-0.558, 2.728, 23.124], [6.102, 2.526, 16.166], [6.357, 9.738, 22.471], [7.86, 4.476, 22.073], [1.951, 6.259, 22.217], [7.662, 9.732, 24.193], [-0.558, 6.234, 23.127], [-0.559, 9.732, 23.136], [5.466, 7.988, 23.094], [0.154, 4.482, 24.9], [3.45, 4.483, 22.181], [3.457, 0.992, 22.171], [6.041, 9.736, 18.375], [8.411, 4.42, 20.081], [2.76, 4.564, 18.275], [4.168, 6.103, 17.977], [8.879, 7.987, 23.836], [8.482, 8.031, 20.199], [2.522, 4.488, 24.012], [6.972, 6.263, 20.458], [2.443, 0.961, 20.288], [1.95, 9.734, 22.215], [9.48, 9.679, 19.411], [4.985, 1.014, 18.809], [3.165, 7.966, 18.324], [4.424, 9.748, 21.65], [0.154, 0.987, 24.909], [8.449, 0.969, 20.066], [9.169, 0.892, 12.226], [2.784, 1.39, 16.355], [2.393, 4.522, 20.332], [1.193, 2.733, 24.06], [0.153, 7.981, 24.908], [7.502, 8.015, 18.386], [0.937, 9.752, 20.368], [4.405, 3.483, 18.153], [7.01, 2.675, 20.397], [1.933, 2.73, 22.197], [4.586, 0.489, 14.986], [4.714, 4.639, 15.664], [3.532, 8.191, 13.896], [5.408, 8.489, 12.142], [-0.284, 7.9, 17.292], [7.574, 3.433, 13.463], [6.327, 9.23, 16.303], [9.497, 9.02, 13.435], [0.745, 2.728, 16.057], [7.455, 0.85, 18.261], [2.306, 4.484, 16.359], [2.498, 9.218, 10.898], [6.518, 6.459, 16.546], [-0.112, 4.459, 20.879], [0.875, 2.41, 11.822]]}, "run_times": ["melt and quench of 2 cells with the learned potential PET-MAD, 64 runs (159 atoms): 1,975 to 6,452 s each on 4 vCPUs (AMD EPYC, Intel Xeon).", "r²SCAN relaxation, 127 runs (159 atoms): 155 to 1,009 s each on 16 vCPUs (AMD EPYC, Intel Xeon).", "HSE06 single point, 4 runs (159 atoms): 439 to 896 s each on 16 vCPUs (AMD EPYC, Intel Xeon).", "r²SCAN relaxation (159 atoms): 468 s on 16 vCPUs (AMD EPYC)."]}